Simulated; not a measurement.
{"formula": "SnO2", "space_group": "P4_2/mnm", "property": "point defect", "of": {"defect": "Si on Sn's site"}, "method": {"name": "r²SCAN supercell at one k-point, searched from several starting structures in PBEsol, relaxed in VASP, given its energies by single points in our DFT code, corrected for its size, and set against HSE06's band edges, with VASP's changes of energy in a larger supercell of 144 atoms", "program": "VASP 6.6.1 for the supercells' structures, with our DFT code for their energies, our DFT code for the band edges and the permittivity, and pydefect 0.10.1 for the correction", "known_error": "This sort of defect wasn't checked systematically, but donors' levels deeper than 0.1 eV were 0.4 eV from measured ones on average, and anion vacancies' 0.6 eV, and localised holes were up to 0.8 eV too deep; formation energies were 0.5 eV off for Schottky and Frenkel pairs, nearly all in halides, and a like calculation of neutral oxygen vacancies was 0.8 eV off; those tests had no larger supercell. All those tests but the oxygen vacancies' had VASP's energies for the supercells, and not our DFT code's. The cells weren't relaxed again in our DFT code, which would usually change the energies only slightly. A capture's relaxation and emission peak are more sensitive to that."}, "notes": ["Charges from +2 to −2 were calculated, in a supercell of 72 atoms whose images lie 9.5 Å apart. There, at one mean-value k-point, away from Γ, VASP relaxed 20 defect structures with PBEsol, and then, with r²SCAN, the best at each charge that the defect held. A relaxation stops, often at its first step in the second functional, once it is predicted to gain under 4 meV more in the first or 8 meV in the second, and that gain is counted. One that runs out of steps may have up to 50 meV left. The size correction (after Kumagai and Oba) uses a static permittivity of 9.6 to 11.9 by axis.", "O₂ is taken as no richer than at 1000 K and 1 bar, and all else is at 0 K.", "An electron that might trap itself beside it wasn't sought. Only the nearest neighbours are listed, so longer bonds may be left out. HSE06 often makes so wide a gap too narrow, by a few tenths of an eV or, in the widest, by over 2 eV, so levels may lie further from one edge or both than is given, and one just inside the true gap may be missed. The edges' error also passes into the formation energies of charged states, and of those with a shallow or localised carrier.", "The remaining notes are on the crystal's structure and ground state.", "The gap of an oxide of Zn, Cd, In or tetravalent Sn in r²SCAN is often half the real one."], "structure": {"cell": {"a": 4.76, "c": 3.201}, "sites": [["Sn", "2a", 0, 0, 0], ["O", "4f", 0.3059, 0.3059, 0]], "relaxed_in": "r²SCAN", "starting_structure": "a measured one from the Crystallography Open Database"}, "values": {"host_band_gap_eV": 2.84, "stable_charges": [1, 0], "transition_levels": [{"charges": "+1/0", "above_valence_band_eV": 0.72, "below_conduction_band_eV": 2.12, "kind": "hole localised at the defect"}], "formation_energy_with_fermi_level_at_valence_band_top_eV": {"+2": 1.32, "+1": 1.12, "0": 1.85}, "formation_energy_with_fermi_level_in_mid_gap_eV": 1.85, "growth_for_these_energies": {"favours_the_defect": "most", "chemical_potentials_from_elements_at_0_K_eV": {"Si": -3.46, "Sn": 0.0}, "in_equilibrium_with": ["solid SiO₂ from the Materials Project"]}, "unpaired_electrons": {"+1": 1, "0": 0}, "capture_of_a_carrier": {"charge_before": 1, "captures": "electron", "zero_phonon_line_eV": 2.12, "relaxation_energy_eV": 1.0, "mean_phonon_energy_meV": 60, "huang_rhys_factor": 16.6, "classical_barrier_to_nonradiative_capture_eV": 0.31, "emission_peak_if_radiative_eV": 1.12, "emission_width_at_300_K_eV": 0.64}}, "ground_state": {"method": "r²SCAN", "program": "our DFT code", "energy_above_hull_meV_per_atom": 0, "magnetic_order": "none"}, "notes_on_the_results": {"notes": ["Aligned by the mean electrostatic potential, HSE06's valence-band top lies 0.90 eV below r²SCAN's, and its conduction-band bottom 0.15 eV above r²SCAN's, whose gap is 1.80 eV with the supercell's settings. These values leave out spin–orbit coupling, which hardly changes the ground state's gap. Unless it is said below, a deep level stays put while those edges move, so its depth changes by that edge's shift.", "The formation energies and levels are from single points in our DFT code with r²SCAN, at the same k-point, on the structures that VASP relaxed: the perfect cell's and the defect's at charges of +2, +1 and 0, and also as the trapped hole distorts it. The elements' energies are our DFT code's too, as the chemical potentials are. The structures, the spins, the orbitals that decide which states count, the changes in the larger supercell and the relaxation that follows a capture are VASP's. So are r²SCAN's own gap and band edges above, and the energy by which the perfect crystal traps a carrier, which therefore compares only roughly with the energies here.", "With r²SCAN, VASP also relaxed the states that are stable or nearly so in a larger supercell, of 144 atoms whose images lie 13.5 Å apart, and corrected them likewise. That changed their energies by +0.08 eV at +2, −0.06 eV at +1 with the hole trapped and −0.06 eV at 0. The results include those changes, while the structures, the relaxation that follows a capture and any other state's energy are the first cell's. Counting from the valence-band top, the first cell alone gave (+1/0) at 0.73 eV.", "At the level (+1/0) the hole is localised on a single O (one with 1 Si and 2 Sn neighbours). Its energy is taken from the orbital that it empties, in the distorted cell with that orbital filled, since r²SCAN would spread it out, and moves with the valence-band top from r²SCAN to HSE06.", "At a charge of 0, it has 6 O at 1.85 to 1.88 Å, where Sn had 6 O at 2.06 Å. At a charge of +1 the defect has the localised hole. 73% of its orbital is on one O. The O's bond to Si, of 1.88 Å, lengthens by 0.06 Å, and its 2 bonds to Sn, of 2.12 Å, lengthen by 0.15 Å.", "At a charge of +2 it or the atoms near it can rearrange, but the best such structure that was found misses being stable by 0.19 eV where it comes nearest: it has 6 O at 1.71 to 1.93 Å, where Sn had 6 O at 2.06 Å, and lies 0.3 Å off the site, and one O atom has moved 0.9 Å off its site, and two O have formed a bond of 1.54 Å.", "At a charge of +1 the defect can capture an electron from the conduction-band bottom, which frees 2.12 eV. The atoms then move, by 2.3 amu^½ Å in mass-weighted distance, and give 1.00 eV to phonons, so the emission peaks at 1.12 eV. Of that relaxation, 0.30 eV is the correction for the cell's size, mostly for the ions' polarisation beyond it. The motion and its forces are only those within the cell. By the forces that set off that motion, the phonons' mean energy is 60 meV, and so the Huang–Rhys factor is 17. That makes the band 0.58 eV wide at half its height in the cold, and 0.64 eV at 300 K. The two states' parabolas cross 0.31 eV up, which is the classical barrier to capture without light. Any error in HSE06's gap passes into these energies. Stiff modes rule the phonons' mean energy, so the Huang–Rhys factor is a lower bound. In our tests in GaN, this method's emission peaks were 0.15 to 0.9 eV too low.", "By this method a hole also traps itself in the perfect crystal, by 0.19 eV, so no more than the rest of its depth binds it to the defect.", "The functionals r²SCAN, HSE06 and DD-RSH-CAM agree that this defect can turn positive (a donor level), but not on its charges: in r²SCAN it is stable at a charge of +1 and 0; in HSE06 and DD-RSH-CAM at +2, +1 and 0. A level counts here however deep it is, and needn't dope the crystal. Of the levels that can be compared, (+1/0) differs most: r²SCAN, HSE06 and DD-RSH-CAM put it 25%, 17% and 44% of the way up their gaps, and differ by 27% of the gap. These results aren't independent: each hybrid starts from r²SCAN's structures and spins and tries no other charge, and r²SCAN takes HSE06's band edges. The programs differ too, since r²SCAN's energies are our DFT code's and a hybrid's are VASP's, which can account for part of any disagreement."]}, "run_times": {"this_property": ["Our DFT code, r²SCAN single point, 6 runs: from 2 s (6 atoms, 175 k-points) to 65 s (72 atoms, 1 k-point, spin-polarised, charged cell) on 4 vCPUs, summing to 2.9 min.", "Our DFT code, HSE06 single point (6 atoms, 175 k-points): 9 s on 16 vCPUs (AMD EPYC).", "Our DFT code, r²SCAN single point with band energies, 2 runs (6 atoms, 250 k-points): 5 s (bands at 4 k-points) and 15 s (bands at 22 k-points) on 4 vCPUs.", "Our DFT code, r²SCAN DFPT Γ-point phonons, permittivity and Born charges with their ground state (6 atoms, 192 k-points, further k-points of its own for the field's response): 4 s on one H100 GPU.", "pydefect, finite-size charge corrections, 26 runs: 1 to 4 s each on 4 vCPUs (AMD EPYC), summing to 57 s.", "Its runs, timed or not, include those on the perfect crystal, and any on an element, but not those behind its hull of competing phases."]}}